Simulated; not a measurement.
{"formula": "La2CoGaO6", "space_group": "R-3", "property": "Bader charges", "method": {"name": "r²SCAN+U (U = 2.3 eV on Co), with Bader's analysis of the density", "program": "our DFT code", "known_error": "In our tests on over 100 crystals, our DFT code's and VASP's mean charges of an element differed by 0.01 e in the median, and by about 0.3 e at most, in perchlorates, where our DFT code's match a calculation with all the electrons."}, "notes": ["A Bader charge is not an oxidation state: in a salt it's usually smaller, and in an alloy it also counts how the atoms share the space.", "Our own script averages the atoms' charges, and gives any maximum of the density on a bond between two like atoms of a non-metal or metalloid to those atoms.", "The remaining notes are on the crystal's structure and ground state.", "In a compound of low-spin Fe, Co or Ni without moments, the gap in r²SCAN+U can be too wide as well as too narrow."], "structure": {"cell": {"a": 5.466, "c": 13.174}, "sites": [["La", "6c", 0, 0, 0.2495], ["Co", "3a", 0, 0, 0], ["Ga", "3b", 0, 0, 0.5], ["O", "18f", 0.0041, 0.4488, 0.7493]], "relaxed_in": "r²SCAN+U (U = 2.3 eV on Co)", "starting_structure": "a calculated one from the Materials Project"}, "values": {"mean_charges_e": {"La": 2.15, "Co": 1.52, "Ga": 2.01, "O": -1.31}, "mean_basin_volumes_Å3": {"La": 16.9, "Co": 7.0, "Ga": 6.5, "O": 11.0}}, "ground_state": {"method": "r²SCAN+U", "program": "our DFT code", "energy_above_hull_meV_per_atom": 0, "magnetic_order": "none"}, "notes_on_the_results": {"notes": ["The remaining notes are on the crystal's structure and ground state.", "The crystal's relaxation began in space group P-1 with 40 atoms in the primitive cell, and ended within 0.03 Å of the higher symmetry of space group R-3."]}, "run_times": {"this_property": ["Our DFT code, r²SCAN+U single point with Bader charges (40 atoms, 112 k-points): 1.8 min on 16 vCPUs (Intel Xeon)."]}}